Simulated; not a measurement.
{"formula": "Sn2P2S6", "space_group": "Pc", "property": "the band gap in LAK, TASK, mTASK or HLE17, semilocal stand-ins for a hybrid", "method": {"name": "a meta-GGA made for gaps, starting from the crystal as relaxed in r²SCAN", "program": "VASP 6.6.1", "settings": {"functional": "LAK"}, "run_in": "LAK", "in_general": "Each meta-GGA is self-consistent on the ground state's structure and magnetic order, without spin–orbit coupling. Against measured gaps, our mean signed errors for s–p semiconductors and for insulators over 4.5 eV were: TASK +0.1 and −0.5 eV, mTASK +0.4 and +0.5, LAK −0.2 and −2.4, HLE17 −0.3 and −1.7, and r²SCAN −0.6 and −2.5. All were low for oxides with empty d shells, and TASK averaged −0.7 in oxides and fluorides. VASP gives the levels, and our own scripts find the band edges. Any check in GPAW calls Libxc through a wrapper of our own for LAK and HLE17, and makes some of its PAW files afresh."}, "structure": {"cell": {"a": 6.601, "b": 7.577, "c": 11.885, "beta": 123.88}, "sites": [["Sn", "2a", 0, 0.1042, 0], ["Sn", "2a", 0.4599, 0.3623, 0.5175], ["P", "2a", 0.08, 0.3628, 0.6414], ["P", "2a", 0.3289, 0.1435, 0.7708], ["S", "2a", 0.101, 0.0527, 0.2494], ["S", "2a", 0.3121, 0.4507, 0.1524], ["S", "2a", 0.4889, 0.0681, 0.6723], ["S", "2a", 0.5569, 0.2309, 0.9612], ["S", "2a", 0.8575, 0.2513, 0.4562], ["S", "2a", 0.905, 0.4525, 0.726]], "relaxed_in": "r²SCAN", "starting_structure": "a measured one from the Crystallography Open Database"}, "values": {"band_gap_in_LAK_in_eV": 2.59, "excess_of_the_least_direct_gap_over_the_band_gap_in_LAK_in_eV": 0.07}, "notes_on_the_results": {"notes": ["Band gap in LAK, by VASP, on the structure that r²SCAN gave: 2.59 eV, indirect, from a point near k = (0.07, 0.31, −0.07) to a point near k = (0.5, 0.21, −1). The least direct gap is 2.66 eV, at the zone-boundary point k = (0.5, 0, −1). Here k is in the reciprocal axes of the conventional cell.", "Band gap in r²SCAN itself, by our DFT code in the ground state: 2.38 eV, indirect, from a point near k = (0.06, 0.29, −0.07) to a point near k = (0.5, 0.21, −1)."]}, "run_times": {"this_calculation": ["VASP, LAK ground state and band-edge search (20 atoms, 24 k-points): 14 min on 16 vCPUs (Intel Xeon)."]}}